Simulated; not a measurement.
{"formula": "Na2ZrSiO5", "space_group": "P2_1/c", "property": "Bader charges", "method": {"name": "r²SCAN, with Bader's analysis of the density", "program": "our DFT code", "known_error": "In our tests on over 100 crystals, our DFT code's and VASP's mean charges of an element differed by 0.01 e in the median, and by about 0.3 e at most, in perchlorates, where our DFT code's match a calculation with all the electrons."}, "notes": ["Sites are numbered by element in the order of the structure's list, and are given only where an element's atoms differ by 0.05 e or more.", "A Bader charge is not an oxidation state: in a salt it's usually smaller, and in an alloy it also counts how the atoms share the space.", "Our own script averages the atoms' charges, and gives any maximum of the density on a bond between two like atoms of a non-metal or metalloid to those atoms.", "The remaining notes are on the crystal's structure and ground state.", "The gap in r²SCAN is typically 20 to 30% too narrow, by our tests."], "values": {"mean_charges_e": {"Na": 0.89, "Zr": 2.71, "Si": 3.31, "O": -1.56}, "charges_of_unlike_sites_e": {"O1": -1.37, "O2": -1.61, "O3": -1.61, "O4": -1.61, "O5": -1.6, "O6": -1.6, "O7": -1.61, "O8": -1.6, "O9": -1.61, "O10": -1.36}, "mean_basin_volumes_Å3": {"Na": 8.7, "Zr": 10.1, "Si": 2.8, "O": 16.5}}, "structure": {"cell": {"a": 13.918, "b": 5.462, "c": 13.692, "beta": 119.75}, "sites": [["Na", "4e", 0.0771, 0.234, 0.4294], ["Na", "4e", 0.1794, 0.7387, 0.8509], ["Na", "4e", 0.3198, 0.2448, 0.6702], ["Na", "4e", 0.4211, 0.7347, 0.8522], ["Zr", "4e", 0.0649, 0.2354, 0.6924], ["Zr", "4e", 0.435, 0.7379, 0.1279], ["Si", "4e", 0.1592, 0.7195, 0.592], ["Si", "4e", 0.3403, 0.223, 0.9319], ["O", "4e", 0.002, 0.5248, 0.7321], ["O", "4e", 0.0901, 0.6996, 0.9599], ["O", "4e", 0.123, 0.6028, 0.1633], ["O", "4e", 0.1348, 0.0699, 0.1047], ["O", "4e", 0.2091, 0.2229, 0.3483], ["O", "4e", 0.2918, 0.7513, 0.1416], ["O", "4e", 0.3579, 0.5674, 0.4684], ["O", "4e", 0.3824, 0.1005, 0.5407], ["O", "4e", 0.4104, 0.2124, 0.3687], ["O", "4e", 0.493, 0.0326, 0.2278]], "relaxed_in": "r²SCAN", "starting_structure": "a measured one from the Crystallography Open Database"}, "ground_state": {"method": "r²SCAN", "program": "our DFT code", "energy_above_hull_meV_per_atom": 0, "magnetic_order": "none"}, "run_times": {"this_property": ["Our DFT code, r²SCAN single point with Bader charges (72 atoms, 40 k-points): 65 s on 16 vCPUs (Intel Xeon)."]}}